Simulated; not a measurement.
{"formula": "V6SnSi", "space_group": "Pm-3", "property": "relaxed structure and formation energy", "method": {"name": "r²SCAN", "program": "dft", "known_error": "On magnetic metals in our tests, it missed measured formation enthalpies by 0.08 eV per atom and volumes by 2% on average. Its competing phases and elements may have used any of our builds. Put on one zero, their energies agreed within 0.13 meV per atom in nine of ten, but about one magnetic run in fifty ended in another state."}, "notes": ["A learned potential took the relaxation's first steps, and DFT finished it. No distortion of lower symmetry was looked for, except any that an order of spins or orbitals brings, so the crystal may be unstable against one.", "The values with spin–orbit coupling rest on a further run, with no atom moved and the spins started along c. All the others leave it out.", "The hull is built from a list of measured and predicted phases of these elements, in the same method. Most of those were relaxed by a learned potential and then loosely by DFT, which in a few left the potential's cell as it was.", "In our tests the cohesive energies of 22 transition metals missed by 0.4 eV per atom on average, and a compound carries its elements' errors in proportion.", "The states at the Fermi level are averaged over about 0.1 eV.", "The formation energy is relative to bcc V, grey Sn and diamond Si.", "Our list of phases has no other structure of this formula, so none was compared.", "The relaxed crystal is itself among the listed phases, one from the Materials Project.", "r²SCAN puts grey tin, the reference for Sn, about 0.1 eV per atom too far below white tin, the metal (against the real difference in Mehl et al., arXiv:2010.07168). So a metal's formation energy can be about 0.1 eV too high for each Sn atom, as our fit to measured intermetallics also finds, with a wide scatter. That changes its energy above the hull only where elemental Sn is a competing phase."], "caution": "Some of these results are doubtful; see the notes after them.", "structure": {"cell": {"a": 4.81}, "sites": [["V", "6f", 0.2668, 0, 0.5], ["Sn", "1a", 0, 0, 0], ["Si", "1b", 0.5, 0.5, 0.5]], "relaxed_in": "r²SCAN", "before_relaxation": {"source": "a calculated one from the Materials Project", "space_group": "Pm-3", "cell": {"a": 4.843}, "sites": [["V", "6f", 0.2654, 0, 0.5], ["Sn", "1a", 0, 0, 0], ["Si", "1b", 0.5, 0.5, 0.5]]}}, "values": {"formation_energy_eV_per_atom": -0.28, "energy_above_hull_meV_per_atom": 48, "cohesive_energy_eV_per_atom": 4.77, "band_gap_eV": 0.0, "states_at_fermi_level_per_eV_per_atom": 1.05, "unenhanced_sommerfeld_coefficient_mJ_per_K2_per_mol_of_atoms": 2.49, "density_g_per_cm3": 6.75, "volume_Å3_per_atom": 13.91, "magnetic_order": "ferromagnetic", "kind_of_order_is_decided_in_this_method": false, "net_moment_μB_per_formula_unit": 1.39, "formation_energy_with_spin_orbit_eV_per_atom": -0.28, "band_gap_with_spin_orbit_eV": 0.0, "states_at_fermi_level_with_spin_orbit_per_eV_per_atom": 1.05, "dimensions_of_bonding": 3, "is_polar": false, "nearest_neighbours_Å": {"V–V": 2.24, "V–Si": 2.65, "V–Sn": 2.73}, "neighbours": {"V": "10 V (1 at 2.24, 1 at 2.57 and 8 at 2.95 Å), 2 Si at 2.65 Å and 2 Sn at 2.73 Å", "Sn": "12 V at 2.73 Å [icosahedron]", "Si": "12 V at 2.65 Å [distorted icosahedron]"}, "lowest_mixture_of_other_formulas": [{"formula": "V3Si", "space_group": "Pm-3n", "share_of_atoms": 0.5, "formation_energy_eV_per_atom": -0.509, "structure_is_from": "the Materials Project"}, {"formula": "V3Sn", "space_group": "Pm-3n", "share_of_atoms": 0.5, "formation_energy_eV_per_atom": -0.147, "structure_is_from": "the Materials Project"}], "energy_above_that_mixture_meV_per_atom": 48}, "notes_on_the_results": {"notes": ["The magnetic order is undecided, since the lowest states are too close to rank with confidence. DFT often gives a metal weak moments that the real one lacks, so this one's may not be real."]}, "run_times": {"relaxation_and_ground_state": ["The learned potential PET-OMat, first guess at the structure, which DFT may not use (8 atoms): 8 s on 4 vCPUs (AMD EPYC).", "r²SCAN single point, 5 runs (spin-polarised): from 5 s (8 atoms, 5×5×5 k-mesh) to 43 s (16 atoms, 432 k-points) on 4 vCPUs, summing to 94 s.", "r²SCAN relaxation (8 atoms, 432 k-points, spin-polarised, 4 steps): 32 s on 4 vCPUs (AMD EPYC 7R32).", "r²SCAN relaxation (16 atoms, 160 k-points, spin-polarised, 4 steps): 37 s on 16 vCPUs (AMD EPYC).", "r²SCAN single point, 5 runs (8 atoms, 432 k-points, light settings): from 6 s to 36 s (spin-polarised) on 4 vCPUs (AMD EPYC), summing to 2.2 min.", "r²SCAN single point, 3 runs (spin-polarised, light settings): from 10 s (16 atoms, 6×6×6 k-mesh) to 13 s (8 atoms, 432 k-points) on 16 vCPUs (AMD EPYC), summing to 33 s.", "r²SCAN relaxation (16 atoms, 160 k-points, spin-polarised, 7 steps): 31 s on one H100 GPU.", "r²SCAN single point with band energies (8 atoms, 864 k-points, bands at 121 k-points, spin-polarised): 47 s on 4 vCPUs (Intel Xeon Platinum 8259CL).", "r²SCAN single point with density of states (8 atoms, 250 k-points, 2,000-point k-mesh for the density of states, spin-polarised): 11 s on 4 vCPUs (Intel Xeon 6975P-C).", "r²SCAN+SOC single point with density of states (8 atoms, 250 k-points, 2,000-point k-mesh for the density of states): 13 s on one H100 GPU.", "Together these used 40 vCPU-minutes and 45 s of an H100."]}}